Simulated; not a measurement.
{"formula": "MoSeS", "space_group": "P-6m2", "property": "point defect", "of": {"defect": "F on Se's site"}, "method": {"name": "r²SCAN+rVV10 supercell at one k-point, searched from several starting structures in PBEsol, corrected for its size, and set against HSE06's band edges", "program": "VASP 6.6.1, with our DFT code for the band edges and the permittivity, and pydefect 0.10.1 for the correction", "known_error": "Twenty donors' levels were 0.15 eV from measured ones on average, but the seven deeper than 0.1 eV were 0.4 off and the worst 1.4; formation energies were 0.5 eV off for Schottky and Frenkel pairs, nearly all in halides, and a like calculation of neutral oxygen vacancies was 0.8 eV off."}, "notes": ["Charges from +1 to −1 were calculated, in a supercell of 54 atoms whose images lie 9.7 Å apart. There, at one mean-value k-point, away from Γ, VASP relaxed eleven defect structures with PBEsol, and then, with r²SCAN+rVV10, the best at each charge that the defect held. A relaxation stops, often at its first step in the second functional, once it is predicted to gain under 4 meV more in the first or 8 meV in the second, and that gain is counted. One that runs out of steps may have up to 50 meV left. The size correction (after Kumagai and Oba) uses a static permittivity of 6.4 to 15.8 by axis.", "F₂ is taken as no richer than at 1000 K and 1 bar, and all else is at 0 K.", "Only the nearest neighbours are listed, so longer bonds may be left out."], "caution": "Some of these results are doubtful; see the notes after them.", "values": {"host_band_gap_eV": 0.99, "stable_charges": [1, 0], "further_charges_may_be_stable": true, "transition_levels": [{"charges": "+1/0", "above_valence_band_eV": null, "below_conduction_band_eV": null}], "formation_energy_with_fermi_level_at_valence_band_top_eV": {"+1": 0.41, "0": null, "-1": 2.87}, "formation_energy_with_fermi_level_in_mid_gap_eV": 0.9, "growth_for_these_energies": {"favours_the_defect": "most", "chemical_potentials_from_elements_at_0_K_eV": {"F": -3.47, "Se": -1.13}, "in_equilibrium_with": ["the phases into which the crystal would decompose, in its place", "elemental Mo", "solid MoS₂ from the Materials Project", "solid Mo₃Se₄S₂ from our own calculations", "solid MoF₃ from the Materials Project"]}, "unpaired_electrons": {"+1": 0, "0": 1}}, "structure": {"cell": {"a": 3.237, "c": 12.766}, "sites": [["Mo", "1a", 0, 0, 0], ["Mo", "1d", "1/3", "2/3", 0.5], ["Se", "2g", 0, 0, 0.3683], ["S", "2h", "1/3", "2/3", 0.1204]], "relaxed_in": "r²SCAN+rVV10", "starting_structure": "a calculated one from the Alexandria database"}, "ground_state": {"method": "r²SCAN+rVV10", "program": "our DFT code", "energy_above_hull_meV_per_atom": 13, "magnetic_order": "none"}, "notes_on_the_results": {"notes": ["Aligned by the mean electrostatic potential, HSE06's valence-band top lies 0.25 eV below r²SCAN+rVV10's, and its conduction-band bottom 0.06 eV above r²SCAN+rVV10's, whose gap is 0.67 eV with the supercell's settings. Unless it is said below, a deep level stays put while those edges move, so its depth changes by that edge's shift.", "It isn't known whether the defect can turn negative.", "At a charge of +1, it has 3 Mo at 2.20 Å, where Se had 3 Mo at 2.51 Å, and lies 0.5 Å off the site. At a charge of 0 the defect has the localised electron. 51% of its orbital is on one Mo, with 13% in all on two more Mo nearby. The first Mo's bond to F, of 2.20 Å, lengthens by 0.37 Å, and its 5 bonds to Se, of 2.49 to 2.52 Å, shorten by between 0.00 and 0.04 Å.", "At a charge of −1 it or the atoms near it can rearrange, but the best such structure that was found misses being stable by 0.58 eV where it comes nearest: it has 2 Mo at 2.17 Å, where Se had 3 Mo at 2.51 Å (of which 1 Mo is now 2.79 Å away), and lies 0.4 Å off the site.", "These energies put the crystal 13 meV per atom above its competing phases of other formulas, which is within the functional's error, so it is taken as level with them, which narrows the chemical potentials' range or fixes them.", "These further numbers aren't settled. The distortion that traps the electron costs 0.31 eV, so that its light would peak at 0.59 eV.", "At a charge of 0 the electron is loosely trapped. In our tests such ones came out up to 1.1 eV deeper than in HSE06, so that charge's energy and levels aren't settled.", "These numbers aren't settled, and are only for information. With the Fermi level at the valence-band top, the formation energy came out at 1.31 eV at a charge of 0. A localised carrier's energy is from an orbital of the distorted cell without it, and moves with its band edge from r²SCAN to HSE06. Counted from the valence-band top, the runs put the level (+1/0) at 0.90 eV.", "The remaining notes are on the crystal's structure and ground state.", "At its size, the gap in r²SCAN+rVV10 is typically 20 to 40% too narrow, by our tests, and can be under half the real one."]}, "run_times": {"this_property": ["Our DFT code, r²SCAN single point, 2 runs (6 atoms): 5 s (98 k-points) and 7 s (432 k-points) on 4 vCPUs (AMD EPYC).", "Our DFT code, r²SCAN single point with band energies, 3 runs (6 atoms): from 6 s (300 k-points, bands at 13 k-points) to 13 s (300 k-points, bands at 124 k-points) on 4 vCPUs (AMD EPYC), summing to 30 s.", "Our DFT code, HSE06 single point with band energies (6 atoms, 243 k-points, bands at 2 k-points): 40 s on 16 vCPUs (AMD EPYC).", "Our DFT code, HSE06 single point (6 atoms, 243 k-points): 28 s on 16 vCPUs (AMD EPYC).", "Our DFT code, r²SCAN DFPT Γ-point phonons, permittivity and Born charges with their ground state (6 atoms, 300 k-points, further k-points of its own for the field's response): 24 s on 16 vCPUs (AMD EPYC).", "pydefect, finite-size charge corrections, 13 runs: 2 to 3 s each on 4 vCPUs (AMD EPYC), summing to 32 s.", "Its runs, timed or not, include those on the perfect crystal, and any on an element, but not those behind its hull of competing phases."]}}